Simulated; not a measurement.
{"material": "amorphous Ta₆₀Ba₄₀ oxide", "family": "optical oxide films and glasses", "design": {"base": "Ta", "second": "Ba", "second_percent": 40, "third": null, "third_percent": 0, "fourth": null, "fourth_percent": 0}, "nominal_atomic_percent": {"Ba": 13.79, "O": 65.52, "Ta": 20.69}, "method": "One cell of this glass, which learned potentials quenched from the melt and DFT then relaxed. One cell's values scatter about the glass's. Springs kept the hot anions from pairing. So fast a quench leaves more disorder than a real glass has, and the composition may really crystallise or unmix. VASP then calculated the cells in r²SCAN+rVV10 at one k-point, without spin. A cell counts as relaxed if no force is over 0.15 eV/Å. A learned potential proposes how the ions follow a strain or a field, and directions in which it slides are pinned. That can leave one cell's modulus a fifth too high. The moduli are Voigt's averages, an upper bound. Neighbours are counted within 1.32 times the cation's usual distance to its three nearest anions, and their means are over the cations. The mean bond length averages each kind of bond's median. The formation energy is from the elements' crystals and molecules, whose runs had their own cutoff and k-meshes, with no correction. The electrons' responses are plain r²SCAN's. The spectrum is of independent electrons on a finer mesh, with the empty bands raised by HSE06's shift. Tauc's line is fitted where α is 30,000 to 200,000 per cm, and no gap is given where it ends well below the cells' lowest transitions. The index is at 633 nm, from ε∞ in a finite field, with that spectrum's dispersion.", "check_against_measurements": {"summary": "Against measurements on dense films and bulk glasses of oxides and oxynitrides, this method's mean error, and its root-mean-square error in a change, were: density 1% low and 5% (45 cases); Young's modulus 18% low and 21% (29 cases); index 1% high and 3% (34 cases); dielectric constant κ 3% low and 37% (76 cases); Tauc gap 13% low and 23% (31 cases, and 1 with no value). Over amorphous materials of all sorts, they were 1% high and 2% for 50 bond lengths, and 1% high and 13% for 53 coordination numbers. No formation energy or thermal conductivity was compared.", "properties": {"density": {"bar": "met", "least_change_taken_as_resolved": "12%"}, "Young's modulus": {"bar": "missed, with an error in a change of 21% (23% among films), against a bar of 11% and 64% for predicting no change", "least_change_taken_as_resolved": "26%"}, "refractive index": {"bar": "missed, with an error in a change of 4.1% among films, against a bar of 3.5% and 19% for predicting no change", "least_change_taken_as_resolved": "7%"}, "dielectric constant κ": {"bar": "missed, with an error in a change of 37% (45% among films), against a bar of 15% and 90% for predicting no change", "least_change_taken_as_resolved": "57%"}, "Tauc gap": {"bar": "missed, with an error in a change of 23%, against a bar of 9% and 39% for predicting no change", "least_change_taken_as_resolved": "26%"}, "mean bond length": {"bar": "missed, with an error in a change of 2.7% among films, against a bar of 2% and 22% for predicting no change", "least_change_taken_as_resolved": "4%"}, "mean coordination number": {"bar": "missed, with an error in a change of 13% (15% among films), against a bar of 10% and 69% for predicting no change", "least_change_taken_as_resolved": "17%"}}}, "atoms_in_the_cell": {"Ba": 13, "O": 63, "Ta": 20}, "density_g_per_cm3": 7.011, "youngs_modulus_gpa": 70.79, "mean_coordination": 6.697, "mean_bond_length_angstrom": 2.385, "formation_energy_ev_per_atom": -3.225, "static_dielectric_constant": 16.12, "refractive_index": 1.957, "tauc_gap_ev": 5.091, "bulk_modulus_gpa": 64.46, "shear_modulus_gpa": 26.876, "electronic_dielectric_constant": 3.704, "hse06_gap_between_levels_at_gamma_ev": 5.033, "failures": [], "structure_from_the_learned_potential": {"cubic_cell_side_angstrom": 11.701, "positions_angstrom": {"Ba": [[6.993, 0.193, 5.827], [10.92, 0.951, 4.477], [9.567, 11.516, 0.507], [1.11, 4.928, 5.447], [9.789, 8.385, 6.021], [2.356, 3.836, 9.988], [10.596, 2.922, 7.854], [2.596, 8.402, 7.304], [2.202, 8.475, 11.547], [6.758, 9.309, 8.889], [6.49, 2.525, 9.956], [5.362, 4.769, 5.925], [11.222, 6.339, 1.784]], "O": [[9.498, 0.921, 6.737], [1.225, 1.796, 8.611], [6.954, 11.11, 0.863], [0.892, 2.24, 5.912], [1.248, 5.924, 8.097], [1.042, 8.122, 5.159], [4.613, 10.354, 4.622], [4.717, 10.262, 7.58], [1.556, 0.902, 11.198], [3.044, 3.594, 6.842], [8.599, 10.16, 7.286], [8.815, 7.274, 9.454], [9.412, 8.165, 0.076], [0.848, 8.59, 2.149], [4.827, 9.076, 0.467], [11.391, 10.772, 7.956], [9.435, 5.291, 0.108], [4.577, 7.385, 5.556], [1.612, 5.192, 2.964], [3.83, 6.949, 2.045], [10.773, 9.996, 4.112], [11.573, 7.163, 10.699], [4.316, 4.188, 2.9], [9.105, 10.128, 9.893], [7.058, 9.137, 5.42], [3.874, 7.325, 9.407], [11.087, 8.078, 8.421], [10.302, 3.951, 5.486], [10.673, 0.71, 9.704], [7.402, 4.015, 4.213], [1.945, 5.795, 0.271], [5.103, 1.375, 3.444], [8.408, 1.422, 3.522], [7.26, 6.582, 1.288], [6.456, 7.632, 10.896], [0.15, 3.171, 0.546], [1.848, 10.914, 4.014], [9.139, 2.966, 10.022], [0.037, 0.769, 1.912], [6.429, 3.036, 1.633], [2.202, 11.537, 7.567], [9.979, 5.521, 7.933], [4.12, 1.47, 8.382], [2.998, 3.328, 0.895], [4.798, 1.302, 0.46], [4.063, 10.94, 2.077], [9.111, 2.497, 0.969], [5.048, 11.071, 10.269], [7.658, 0.528, 8.751], [2.373, 10.486, 9.722], [8.106, 6.01, 6.137], [5.973, 8.156, 2.892], [10.122, 6.506, 4.217], [2.703, 1.482, 2.549], [11.381, 4.485, 10.01], [7.331, 5.306, 10.108], [11.687, 10.03, 10.653], [4.73, 4.505, 9.257], [3.449, 1.051, 5.448], [6.325, 6.65, 8.126], [7.436, 3.952, 7.759], [4.821, 5.868, 0.044], [9.475, 4.289, 2.846]], "Ta": [[10.411, 8.772, 10.116], [9.334, 11.546, 8.295], [5.202, 11.09, 0.52], [8.172, 6.733, 11.305], [9.095, 5.043, 4.69], [2.946, 5.25, 1.715], [7.983, 5.639, 8.131], [10.107, 3.591, 11.398], [3.842, 11.358, 8.746], [0.734, 11.636, 9.22], [2.412, 1.837, 6.89], [5.485, 7.424, 1.125], [1.326, 1.752, 1.081], [5.508, 8.682, 4.617], [4.585, 2.528, 2.02], [8.066, 2.979, 2.638], [5.247, 6.165, 9.817], [11.414, 6.17, 9.046], [3.571, 0.092, 3.764], [0.761, 9.357, 3.812]]}}, "structure_relaxed_by_dft": {"cubic_cell_side_angstrom": 11.495, "positions_angstrom": {"Ba": [[6.495, 1.214, 5.809], [10.737, 0.96, 4.449], [9.396, 10.993, 1.068], [1.042, 4.986, 5.354], [9.383, 7.913, 5.791], [2.247, 4.194, 9.873], [10.691, 2.786, 7.566], [2.262, 8.244, 7.279], [2.234, 8.424, 11.472], [6.64, 8.872, 8.477], [6.35, 2.265, 10.008], [5.257, 4.966, 5.611], [11.084, 6.019, 1.632]], "O": [[9.076, 1.135, 6.484], [1.513, 2.027, 8.6], [6.809, 11.063, 0.956], [1.068, 2.218, 5.823], [1.054, 5.953, 7.844], [0.742, 7.87, 5.115], [4.81, 10.355, 4.607], [4.459, 9.8, 7.446], [1.644, 1.002, 11.108], [3.144, 3.737, 6.748], [8.405, 9.992, 6.74], [8.959, 6.992, 9.341], [9.28, 8.118, 0.094], [0.787, 8.405, 2.11], [4.868, 8.909, 0.49], [10.936, 11.431, 8.151], [9.34, 5.025, 0.016], [3.984, 7.364, 5.292], [1.661, 5.143, 2.992], [3.861, 6.979, 2.195], [10.468, 9.831, 3.909], [11.477, 7.177, 10.438], [4.367, 4.188, 2.937], [8.899, 10.011, 9.493], [6.671, 8.205, 5.793], [3.805, 6.998, 9.264], [10.892, 8.199, 8.187], [10.204, 3.607, 5.203], [10.8, 1.599, 10.111], [7.262, 3.521, 4.008], [1.97, 5.871, 0.381], [5.108, 1.315, 3.301], [8.424, 1.108, 3.051], [7.32, 6.448, 1.391], [6.43, 7.402, 10.734], [0.126, 3.316, 0.625], [1.872, 10.608, 4.135], [8.82, 3.419, 9.287], [0.041, 0.85, 1.963], [6.276, 3.001, 1.353], [2.093, 11.427, 7.6], [9.754, 5.318, 7.582], [4.327, 1.338, 8.012], [2.951, 3.382, 0.938], [4.536, 1.258, 0.435], [3.837, 10.69, 2.048], [8.763, 2.277, 0.493], [5.046, 10.845, 10.073], [7.255, 0.43, 8.4], [2.374, 10.422, 9.714], [7.904, 5.426, 5.944], [6.02, 8.051, 2.998], [9.888, 6.158, 4.024], [2.648, 1.567, 2.65], [11.171, 4.486, 9.722], [7.192, 5.093, 10.029], [11.427, 10.145, 10.521], [4.696, 4.202, 9.447], [3.574, 1.117, 5.395], [6.297, 6.175, 8.02], [6.907, 3.485, 7.42], [4.788, 5.742, 0.264], [9.328, 3.952, 2.591]], "Ta": [[10.259, 8.765, 9.959], [8.916, 11.322, 7.846], [5.082, 10.889, 0.54], [8.191, 6.479, 11.154], [8.907, 4.645, 4.472], [3.032, 5.29, 1.788], [7.833, 4.909, 8.065], [10.007, 3.186, 10.807], [3.848, 11.096, 8.565], [0.886, 0.26, 9.342], [2.598, 1.967, 6.839], [5.559, 7.298, 1.22], [1.299, 1.914, 1.168], [5.299, 8.508, 4.674], [4.512, 2.533, 1.974], [7.948, 2.705, 2.301], [5.236, 5.918, 9.751], [10.996, 6.18, 8.813], [3.535, 0.073, 3.748], [0.665, 9.141, 3.777]]}}, "run_times": ["melt and quench on the learned potential PET-MAD-S 1.6 (with VASP's single points, to correct its pressure), 6 runs (96 to 98 atoms): 9,289 to 18,858 s each on 4 vCPUs (AMD EPYC, Intel Xeon).", "r²SCAN+rVV10 relaxation in VASP, 6 runs (96 to 98 atoms): 705 to 4,515 s each on 16 vCPUs (AMD EPYC).", "r²SCAN response to a field in VASP, 4 runs (96 to 98 atoms): 1,177 to 3,070 s each on 16 vCPUs (AMD EPYC, Intel Xeon).", "r²SCAN+rVV10 force constants in VASP, 4 runs (96 to 98 atoms): 784 to 995 s each on 16 vCPUs (AMD EPYC, Intel Xeon).", "r²SCAN+rVV10 elastic constants in VASP, 6 runs (96 to 98 atoms): 1,180 to 2,281 s each on 16 vCPUs (AMD EPYC, Intel Xeon).", "HSE06 levels in VASP, 4 runs (96 to 98 atoms): 273 to 617 s each on 16 vCPUs (AMD EPYC, Intel Xeon).", "r²SCAN optical spectrum in VASP, 4 runs (96 to 98 atoms): 810 to 1,081 s each on 16 vCPUs (AMD EPYC)."]}